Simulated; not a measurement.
{"material": "amorphous Zr₇₇Nb₂₃ oxide", "family": "optical oxide films and glasses", "design": {"base": "Zr", "second": "Nb", "second_percent": 23, "third": null, "third_percent": 0, "fourth": null, "fourth_percent": 0}, "nominal_atomic_percent": {"Nb": 7.38, "O": 67.9, "Zr": 24.72}, "method": "The learned potential PET-MAD-S 1.6 cooled 6 melts of about 102 atoms (starting temperature 3500 to 4100 K) at 77 to 91 K/ps, with its pressure corrected to DFT's, to 45% of their starting temperature, and then to 300 K in a few ps. r²SCAN+rVV10 then relaxed each glass's atoms and volume at 0 K. Springs kept the hot anions from pairing. So fast a quench leaves more disorder than a real glass has, and the composition may really crystallise or unmix. VASP then calculated the cells in r²SCAN+rVV10 at one k-point, without spin. A cell counts as relaxed if no force is over 0.15 eV/Å. A learned potential proposes how the ions follow a strain or a field, and directions in which it slides are pinned. That can leave one cell's modulus a fifth too high. The moduli are Voigt's averages, an upper bound. Neighbours are counted within 1.32 times the cation's usual distance to its three nearest anions, and their means are over the cations. The mean bond length averages each kind of bond's median. The formation energy is from the elements' crystals and molecules, whose runs had their own cutoff and k-meshes, with no correction. The electrons' responses are plain r²SCAN's. The spectrum is of independent electrons on a finer mesh, with the empty bands raised by HSE06's shift. Tauc's line is fitted where α is 30,000 to 200,000 per cm, and no gap is given where it ends well below the cells' lowest transitions. The index is at 633 nm, from ε∞ in a finite field, with that spectrum's dispersion.", "check_against_measurements": {"summary": "Against measurements on dense films and bulk glasses of oxides and oxynitrides, this method's mean error, and its root-mean-square error in a change, were: density 1% low and 5% (45 cases); Young's modulus 18% low and 21% (29 cases); index 1% high and 3% (34 cases); dielectric constant κ 3% low and 37% (76 cases); Tauc gap 13% low and 23% (31 cases, and 1 with no value). Over amorphous materials of all sorts, they were 1% high and 2% for 50 bond lengths, and 1% high and 13% for 53 coordination numbers. No formation energy or thermal conductivity was compared.", "properties": {"density": {"bar": "met", "least_change_taken_as_resolved": "12%"}, "Young's modulus": {"bar": "missed, with an error in a change of 21% (23% among films), against a bar of 11% and 64% for predicting no change", "least_change_taken_as_resolved": "26%"}, "refractive index": {"bar": "missed, with an error in a change of 4.1% among films, against a bar of 3.5% and 19% for predicting no change", "least_change_taken_as_resolved": "7%"}, "dielectric constant κ": {"bar": "missed, with an error in a change of 37% (45% among films), against a bar of 15% and 90% for predicting no change", "least_change_taken_as_resolved": "57%"}, "Tauc gap": {"bar": "missed, with an error in a change of 23%, against a bar of 9% and 39% for predicting no change", "least_change_taken_as_resolved": "26%"}, "mean bond length": {"bar": "missed, with an error in a change of 2.7% among films, against a bar of 2% and 22% for predicting no change", "least_change_taken_as_resolved": "4%"}, "mean coordination number": {"bar": "missed, with an error in a change of 13% (15% among films), against a bar of 10% and 69% for predicting no change", "least_change_taken_as_resolved": "17%"}}}, "known_limit": "In the comparison with measurements, five of nine films with much La or Zr had a calculated κ of 1.6 to 1.8 times the measured one, though two of LaLuO₃ had a third too little. So a rise in κ that comes from adding either may not be real.", "density_g_per_cm3": {"mean": 5.281, "standard_error": 0.048, "cells": 6}, "youngs_modulus_gpa": {"mean": 120.086, "standard_error": 6.676, "cells": 6}, "refractive_index": {"mean": 2.204, "standard_error": 0.015, "cells": 4}, "static_dielectric_constant": {"mean": 22.823, "standard_error": 0.547, "cells": 4}, "tauc_gap_ev": {"mean": 4.553, "standard_error": 0.024, "cells": 4}, "mean_coordination": {"mean": 6.362, "standard_error": 0.048, "cells": 6}, "mean_bond_length_angstrom": {"mean": 2.1, "standard_error": 0.004, "cells": 6}, "formation_energy_ev_per_atom": {"mean": -3.451, "standard_error": 0.01, "cells": 6}, "reuss_lower_bound_on_youngs_modulus_gpa": 100.712, "neighbours": {"Nb": {"O": {"number": 5.783, "median_distance_angstrom": 1.982}}, "O": {"Nb": {"number": 0.641, "median_distance_angstrom": 1.982}, "Zr": {"number": 2.364, "median_distance_angstrom": 2.132}}, "Zr": {"O": {"number": 6.54, "median_distance_angstrom": 2.132}}}, "spectrum": {"note": "Near and below the gap it includes the defect states that so fast a quench leaves.", "photon_energy_ev": [3.6, 4.1, 4.6, 5.1, 5.6, 6.1, 6.6, 7.1, 7.6], "epsilon_2": [0.0, 0.0, 0.047, 0.603, 1.952, 3.403, 4.694, 5.533, 5.942]}, "notes_on_the_results": {"remarks": ["HSE06's highest filled and lowest empty levels at Γ, which may be a defect's, lie 4.44, 4.52, 4.46, 4.43 eV apart in the cells. It puts the six levels on each side of the gap 1.10 eV further apart, on average, than r²SCAN does.", "Tauc's line is fitted to the cells' mean r²SCAN spectrum of independent electrons, raised by that much, where α is 30,000 to 200,000 cm⁻¹. α first reaches 10,000 cm⁻¹ at 4.75 eV and 100,000 cm⁻¹ at 5.30 eV.", "The cells' own indices are 2.242, 2.206, 2.199, 2.169, and those cells' mean density is 5.273 g/cm³."]}, "run_times": ["melt and quench on the learned potential PET-MAD-S 1.6 (with VASP's single points, to correct its pressure), 6 runs (96 to 103 atoms): 3,291 to 3,899 s each on 4 vCPUs (Intel Xeon).", "r²SCAN+rVV10 relaxation in VASP, 6 runs (96 to 103 atoms): 432 to 1,715 s each on 16 vCPUs (AMD EPYC, Intel Xeon).", "r²SCAN response to a field in VASP, 4 runs (96 to 103 atoms): 1,439 to 2,934 s each on 16 vCPUs (AMD EPYC, Intel Xeon).", "r²SCAN+rVV10 force constants in VASP, 4 runs (96 to 103 atoms): 438 to 722 s each on 16 vCPUs (AMD EPYC, Intel Xeon).", "r²SCAN+rVV10 elastic constants in VASP, 6 runs (96 to 103 atoms): 665 to 2,052 s each on 16 vCPUs (AMD EPYC, Intel Xeon).", "HSE06 levels in VASP, 4 runs (96 to 103 atoms): 177 to 449 s each on 16 vCPUs (AMD EPYC, Intel Xeon).", "r²SCAN optical spectrum in VASP, 4 runs (96 to 103 atoms): 866 to 1,188 s each on 16 vCPUs (AMD EPYC)."]}